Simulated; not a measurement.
{"property": "hyperfine couplings of a paramagnetic defect, as ESR and ENDOR would see them", "host": "bixbyite In₂O₃", "formula": "In2O3", "defect": "Mo on a site of In", "symbol": "Mo_In", "charge": 1, "spin_S": "1", "lies_on": "site 2 of In's 2 kinds (6 O at a mean 2.19 Å in the crystal)", "method": "Every coupling is calculated by DFT, and not measured, in the plane-wave PAW program VASP 6.6.1 (a patched build), with the tensors as in Szász, Hornos, Marsman and Gali (Phys. Rev. B 88, 075202). Each is under its method's name: the screened hybrid HSE06; DD-PBE0, an unscreened hybrid with a share of 1/ε∞ = 0.232 of exact exchange (with ε∞ from r²SCAN in our DFT code); the meta-GGA r²SCAN; or the GGA PBEsol. With less exact exchange a trapped carrier tends to spread further. The cell has 160 sites, on r²SCAN's lattice from our DFT code, with one mean-value k-point, a cutoff of 400 eV and the PAW files In_d, Mo_sv_GW and O. The starting structure and the spin came from an earlier search over sites, shapes and spins, in r²SCAN and HSE06 in our DFT code. HSE06 relaxed it at that spin, aiming at forces under 0.05 eV/Å. Each method was then made self-consistent at that one structure and spin, from HSE06's orbitals. To show the one k-point's error, which is probably smaller in the hybrids, PBEsol was also run on a 2×2×2 Monkhorst–Pack mesh. The contact term includes VASP's perturbative term for the core's polarisation at Mo and O, which VASP finds with a GGA's potential in every method. It leaves out the frozen core's polarisation at In. No zero-field splitting is given, since this method can't give one for spins on heavier atoms or on separate anions. The calculation is scalar-relativistic, with no spin–orbit coupling, and so has no g shift and no orbital term. It has no vibrations either. Nuclear spins, moments and abundances are from EasySpin's table, after Stone (IAEA INDC(NDS)-0658 and 0650).", "lab_check": "For transition-metal guests' own nuclei, the method missed its check against 28 measured couplings: HSE06's median error in a coupling's size was 39%, with 8 within 30%. DD-PBE0's was 39%, r²SCAN's 51% and PBEsol's 48%. Even the 16 d³ and d⁵ ions of V to Fe, which have little orbital moment, were all too small in size in HSE06, by 30 to 57%. The 5 d⁷ and d⁸ ions of Co, Ni and Cu, whose orbital term is left out, were all too large, by 15 to 216%. For nuclei other than transition-metal guests' own, the method passed its check against 73 measured couplings of 45 centres: HSE06's median error in a coupling's size was 7%, with 65 within 30%. DD-PBE0's was 7%, r²SCAN's 10% and PBEsol's 19%. HSE06's median error in 16 measured quadrupole couplings' sizes was 8%, and 58 of 71 centres had the point group of their source's model. Signs weren't checked, and many of the measured values were read from abstracts or from others' tables. Another 8 measured centres have no finished calculation.", "known_error": "In tests in HSE06 on a few centres, the largest coupling of the atom with the most spin changed by up to 7% in a cell twice as large (5 centres, in SiC, AlN, Si₃N₄ and HfO₂), by up to 3% with a higher cutoff and finer grids (9 centres), and by under 1% when relaxed further (10). In the first two of those tests, weaker couplings changed by up to 11% and 6%. All of those were at the Γ point. For five more centres in smaller cells of InGaZnO₄, In₂O₃ and ZnO, three of them at a mean-value point, the higher cutoff and finer grids changed none by over 4%. In narrower gaps the spin reaches further, and the errors are larger: for Se⁺ in Si, in PBEsol, 512 sites on a mesh changed the nearest Si's coupling by about 20%, and a weaker one by over a factor of two. Each PAW file was tested on a few small radicals or free ions, against all-electron X2C in PySCF in the same functional, with the coupling's operator by our own code. Each isotope below has VASP's error in a for the worst test with s-like spin, and for the worst with pure p or d spin, whose a comes from polarisation alone, where there was such a test. Those errors are percentages of the all-electron HSE06 value, and a positive one lies on the side away from zero. With p or d spin, much of r²SCAN's and PBEsol's difference from HSE06 in a is this error in the core's treatment, so b and the atoms' spins compare the functionals more fairly. The field gradients weren't tested in that way. Quadrupole couplings of B, Zn, Ga, Ge and In may be somewhat off. Searching 61 defects again, with three times the random moves, found a lower state at 7 of their 183 stable charges (4%).", "definitions": "Couplings are for H = S·A·I, with the state's whole spin S, and include the sign of the isotope's magnetic moment. The isotropic part a is the contact term. The axial part b is half of the dipolar principal value of largest size, so an axial tensor has a + 2b along its axis and a − b across it. At g = 2, 28.0 MHz splits a line by 1 mT. Vzz is the electric field gradient's principal value of largest size, and η is |Vxx − Vyy|/|Vzz|. In the methods other than HSE06, b and Vzz are from the principal values whose axes lie nearest to HSE06's. An atom's spin is the net spin, in electrons, of all the space that is nearer to it than to any other atom, so a vacancy's is shared among its neighbours. The parts by angular momentum are those within its PAW sphere, which misses much of a diffuse orbital and can take in some of a neighbour's. Places are in Å from the defect's middle. They and the axes are in the Cartesian frame of the primitive cell below. A small v is a vacancy.", "notes": ["In PBEsol on the mesh a level is partly filled, or a filled one lies above an empty one, so there the state isn't a gapped ground state at this spin.", "Spin lies in the d shell of Mo. Except in high-spin d⁵ and octahedral d³, the missing orbital term can change its couplings by up to a factor of three, or even their sign."], "structure_in_HSE06": {"in_words": "One Mo lies on a 6-fold site of In, with 6 O at 2.01 to 2.16 Å.", "atoms_as_element_x_y_z_spin": ["Mo 0.00 0.00 0.00 1.62", "O 0.69 -1.22 -1.43 0.04", "O -1.44 -0.92 1.05 0.06", "O 0.70 1.22 1.43 0.04", "O -1.44 0.92 -1.06 0.06", "O 1.21 -1.37 1.16 0.03", "O 1.21 1.37 -1.16 0.03"]}, "spin_on_all_atoms_by_element": {"HSE06": {"In": 0.06, "Mo": 1.62, "O": 0.31}, "DD-PBE0": {"In": 0.06, "Mo": 1.62, "O": 0.32}, "r²SCAN": {"In": 0.08, "Mo": 1.58, "O": 0.34}, "PBEsol": {"In": 0.18, "Mo": 1.32, "O": 0.5}, "PBEsol on the mesh": {"In": 0.21, "Mo": 1.29, "O": 0.5}}, "isotopes": {"⁹⁵Mo": {"I": "5/2", "γ/2π_MHz/T": -2.788, "Q_barn": -0.022, "natural_abundance_percent": 15.92, "tests_on_radicals": {"with pure d spin": {"all_electron_a_in_HSE06_MHz": 182, "VASP's_error_percent": {"HSE06": -7, "r²SCAN": -14, "PBEsol": -7}}}}, "¹¹⁵In": {"I": "9/2", "γ/2π_MHz/T": 9.386, "Q_barn": 0.77, "natural_abundance_percent": 95.71, "tests_on_radicals": {"with s-like spin": {"all_electron_a_in_HSE06_MHz": 3007, "VASP's_error_percent": {"HSE06": -3, "r²SCAN": 0, "PBEsol": 1}}, "with pure p spin": {"all_electron_a_in_HSE06_MHz": -489, "VASP's_error_percent": {"HSE06": -3, "r²SCAN": 2, "PBEsol": -2}}, "VASP's_error_in_b_in_HSE06_percent": 0}}, "¹⁷O": {"I": "5/2", "γ/2π_MHz/T": -5.774, "Q_barn": -0.0256, "natural_abundance_percent": 0.038, "tests_on_radicals": {"with s-like spin": {"all_electron_a_in_HSE06_MHz": -275, "VASP's_error_percent": {"HSE06": 3, "r²SCAN": 15, "PBEsol": 6}}, "with pure p spin": {"all_electron_a_in_HSE06_MHz": -58.8, "VASP's_error_percent": {"HSE06": 5, "r²SCAN": 69, "PBEsol": 19}}, "VASP's_error_in_b_in_HSE06_percent": 2}}}, "about_the_shells": "No symmetry was imposed on the runs. The approximate point group has those of the crystal's operations that keep the nearby atoms within 0.07 Å (0.2 Å in a flexible network, if its bonds match), and the main spins and their couplings within 15%, in HSE06 or on a mesh if one was run. Spins and tensors are averaged over it, since the supercell and its k-point often have less symmetry than the defect. Where they split like nuclei by more than that, the group found is too low. A shell is the nuclei of one element that lie about as far from the defect's middle and whose principal values match within about 5% of the largest, by symmetry or by chance. Its values are their mean, and its place, neighbours and axis are those of one of them. Only the defect's own atoms, those with the most spin and the most strongly coupled are given, and none that lies nearly as close to the defect's image in the next cell. The values are for one frozen structure, whose spin can be gathered on fewer atoms than ESR finds. A real centre that hops or tunnels between like distortions shows their average, and one on another of the host's sites may differ.", "approximate_point_group": "C2", "shells": [{"nucleus": "⁹⁵Mo", "count": 1, "role": "the defect's own and the one with the most spin in HSE06", "place_Å": "0.00 0.00 0.00", "neighbours": "6 O at 2.01 to 2.16 Å", "spin_on_each_atom": {"HSE06": 1.623, "DD-PBE0": 1.617, "r²SCAN": 1.584, "PBEsol": 1.32, "PBEsol on the mesh": 1.293}, "spin_in_its_sphere_in_HSE06": {"s": 0.007, "d": 1.479, "f": 0.001}, "isotropic_a_MHz": {"HSE06": 84.9, "DD-PBE0": 86.6, "r²SCAN": 75.0, "PBEsol": 44.2, "PBEsol on the mesh": 45.1}, "core's_part_of_a_in_HSE06_MHz": 18.0, "axial_b_MHz": {"HSE06": -9.66, "DD-PBE0": -9.63, "r²SCAN": -8.47, "PBEsol": -7.64, "PBEsol on the mesh": -7.63}, "principal_values_in_HSE06_MHz": [100.0, 89.2, 65.6], "axis_of_b_in_HSE06": "0.00 0.72 -0.69", "quadrupole_coupling_eQVzz/h_MHz": {"HSE06": 7.55, "DD-PBE0": 7.51, "r²SCAN": 6.98, "PBEsol": 6.5, "PBEsol on the mesh": 5.97}, "η_in_HSE06": 0.33}, {"nucleus": "¹¹⁵In", "count": 2, "place_Å": "-0.31 -2.19 2.55", "from_the_nearest_atom_with_the_most_spin_Å": 3.38, "neighbours": "6 O at 2.13 to 2.26 Å", "spin_on_each_atom": {"HSE06": 0.009, "DD-PBE0": 0.009, "r²SCAN": 0.011, "PBEsol": 0.013, "PBEsol on the mesh": 0.015}, "spin_in_its_sphere_in_HSE06": {"s": 0.008, "p": 0.003}, "isotropic_a_MHz": {"HSE06": 108, "DD-PBE0": 110, "r²SCAN": 137, "PBEsol": 161, "PBEsol on the mesh": 186}, "axial_b_MHz": {"HSE06": 2.19, "DD-PBE0": 2.22, "r²SCAN": 2.15, "PBEsol": 2.37, "PBEsol on the mesh": 2.3}, "principal_values_in_HSE06_MHz": [112, 106, 106], "axis_of_b_in_HSE06": "0.02 -0.55 0.83", "quadrupole_coupling_eQVzz/h_MHz": {"HSE06": 114, "DD-PBE0": 114, "r²SCAN": 109, "PBEsol": 114, "PBEsol on the mesh": 115}, "η_in_HSE06": 0.81}, {"nucleus": "¹¹⁵In", "count": 2, "place_Å": "2.23 0.02 -2.54", "from_the_nearest_atom_with_the_most_spin_Å": 3.38, "neighbours": "6 O at 2.17 to 2.27 Å", "spin_on_each_atom": {"HSE06": 0.009, "DD-PBE0": 0.009, "r²SCAN": 0.012, "PBEsol": 0.018, "PBEsol on the mesh": 0.014}, "spin_in_its_sphere_in_HSE06": {"s": 0.007, "p": 0.003, "d": 0.001}, "isotropic_a_MHz": {"HSE06": 104, "DD-PBE0": 106, "r²SCAN": 144, "PBEsol": 230, "PBEsol on the mesh": 183}, "axial_b_MHz": {"HSE06": 1.55, "DD-PBE0": 1.57, "r²SCAN": 1.54, "PBEsol": 1.51, "PBEsol on the mesh": 1.47}, "principal_values_in_HSE06_MHz": [107, 102, 102], "axis_of_b_in_HSE06": "0.79 0.12 -0.61", "quadrupole_coupling_eQVzz/h_MHz": {"HSE06": 178, "DD-PBE0": 177, "r²SCAN": 166, "PBEsol": 170, "PBEsol on the mesh": 171}, "η_in_HSE06": 0.25}, {"nucleus": "¹¹⁵In", "count": 2, "place_Å": "2.23 -2.53 -0.32", "from_the_nearest_atom_with_the_most_spin_Å": 3.39, "neighbours": "6 O at 2.12 to 2.30 Å", "spin_on_each_atom": {"HSE06": 0.006, "DD-PBE0": 0.006, "r²SCAN": 0.007, "PBEsol": 0.007, "PBEsol on the mesh": 0.008}, "spin_in_its_sphere_in_HSE06": {"s": 0.005, "p": 0.002}, "isotropic_a_MHz": {"HSE06": 75.7, "DD-PBE0": 76.8, "r²SCAN": 95.6, "PBEsol": 85.7, "PBEsol on the mesh": 97.5}, "axial_b_MHz": {"HSE06": 1.3, "DD-PBE0": 1.31, "r²SCAN": 1.23, "PBEsol": 1.08, "PBEsol on the mesh": 1.03}, "principal_values_in_HSE06_MHz": [78.3, 74.4, 74.3], "axis_of_b_in_HSE06": "0.77 -0.64 0.01", "quadrupole_coupling_eQVzz/h_MHz": {"HSE06": -91.3, "DD-PBE0": -91.2, "r²SCAN": -86.3, "PBEsol": -85.2, "PBEsol on the mesh": -83.8}, "η_in_HSE06": 0.66}, {"nucleus": "¹¹⁵In", "count": 2, "caution": "Some of these results are doubtful; see the notes after them.", "place_Å": "-2.87 -2.55 0.34", "from_the_nearest_atom_with_the_most_spin_Å": 3.85, "neighbours": "6 O at 2.13 to 2.28 Å", "spin_on_each_atom": {"HSE06": 0.003, "DD-PBE0": 0.003, "r²SCAN": 0.003, "PBEsol": 0.002, "PBEsol on the mesh": 0.004}, "spin_in_its_sphere_in_HSE06": {"s": 0.002, "p": 0.001}, "isotropic_a_MHz": {"HSE06": 21.7, "DD-PBE0": 22.0, "r²SCAN": 27.2, "PBEsol": 15.2, "PBEsol on the mesh": 42.9}, "axial_b_MHz": {"HSE06": 0.96, "DD-PBE0": 0.97, "r²SCAN": 0.97, "PBEsol": 0.79, "PBEsol on the mesh": 0.83}, "principal_values_in_HSE06_MHz": [23.6, 20.8, 20.7], "axis_of_b_in_HSE06": "0.68 0.71 0.19", "quadrupole_coupling_eQVzz/h_MHz": {"HSE06": 178, "DD-PBE0": 178, "r²SCAN": 171, "PBEsol": 182, "PBEsol on the mesh": 183}, "η_in_HSE06": 0.58, "notes_on_the_results": {"caution": ["Between the one k-point and the mesh, PBEsol differs by over a third in this shell's largest hyperfine coupling, so every method is rough there."]}}, {"nucleus": "¹¹⁵In", "count": 2, "place_Å": "-2.86 0.01 2.54", "from_the_nearest_atom_with_the_most_spin_Å": 3.82, "neighbours": "6 O at 2.17 to 2.26 Å", "spin_on_each_atom": {"HSE06": 0.002, "DD-PBE0": 0.002, "r²SCAN": 0.003, "PBEsol": 0.006, "PBEsol on the mesh": 0.004}, "spin_in_its_sphere_in_HSE06": {"s": 0.001, "p": 0.001}, "isotropic_a_MHz": {"HSE06": 16.1, "DD-PBE0": 16.5, "r²SCAN": 24.1, "PBEsol": 74.3, "PBEsol on the mesh": 51.5}, "axial_b_MHz": {"HSE06": 0.71, "DD-PBE0": 0.72, "r²SCAN": 0.75, "PBEsol": 0.68, "PBEsol on the mesh": 0.7}, "principal_values_in_HSE06_MHz": [17.6, 15.6, 15.3], "axis_of_b_in_HSE06": "0.76 -0.10 -0.65", "quadrupole_coupling_eQVzz/h_MHz": {"HSE06": 156, "DD-PBE0": 156, "r²SCAN": 147, "PBEsol": 153, "PBEsol on the mesh": 153}, "η_in_HSE06": 0.39}, {"nucleus": "¹¹⁵In", "count": 2, "caution": "Some of these results are doubtful; see the notes after them.", "place_Å": "-0.34 -2.88 -2.53", "from_the_nearest_atom_with_the_most_spin_Å": 3.85, "neighbours": "6 O at 2.11 to 2.24 Å", "spin_on_each_atom": {"HSE06": 0.001, "DD-PBE0": 0.001, "r²SCAN": 0.001, "PBEsol": 0.002, "PBEsol on the mesh": 0.004}, "spin_in_its_sphere_in_HSE06": {"s": 0.001}, "isotropic_a_MHz": {"HSE06": 10.5, "DD-PBE0": 10.6, "r²SCAN": 12.7, "PBEsol": 20.1, "PBEsol on the mesh": 45.0}, "axial_b_MHz": {"HSE06": 0.39, "DD-PBE0": 0.39, "r²SCAN": 0.37, "PBEsol": 0.3, "PBEsol on the mesh": 0.37}, "principal_values_in_HSE06_MHz": [11.3, 10.4, 9.89], "axis_of_b_in_HSE06": "-0.04 0.63 0.77", "quadrupole_coupling_eQVzz/h_MHz": {"HSE06": -140, "DD-PBE0": -139, "r²SCAN": -134, "PBEsol": -137, "PBEsol on the mesh": -137}, "η_in_HSE06": 0.17, "notes_on_the_results": {"caution": ["Between the one k-point and the mesh, PBEsol differs by over a third in this shell's largest hyperfine coupling, so every method is rough there."]}}, {"nucleus": "¹⁷O", "count": 2, "place_Å": "0.69 1.22 1.43", "from_the_nearest_atom_with_the_most_spin_Å": 2.01, "neighbours": "1 Mo at 2.01 Å and 3 In at 2.24 to 2.30 Å", "spin_on_each_atom": {"HSE06": 0.042, "DD-PBE0": 0.043, "r²SCAN": 0.043, "PBEsol": 0.042, "PBEsol on the mesh": 0.04}, "spin_in_its_sphere_in_HSE06": {"p": 0.003}, "isotropic_a_MHz": {"HSE06": 1.21, "DD-PBE0": 1.12, "r²SCAN": -1.77, "PBEsol": -2.73, "PBEsol on the mesh": -1.98}, "core's_part_of_a_in_HSE06_MHz": 0.48, "axial_b_MHz": {"HSE06": -2.78, "DD-PBE0": -2.77, "r²SCAN": -2.69, "PBEsol": -2.41, "PBEsol on the mesh": -2.31}, "principal_values_in_HSE06_MHz": [6.08, -4.36, 1.91], "axis_of_b_in_HSE06": "0.00 0.76 -0.66", "quadrupole_coupling_eQVzz/h_MHz": {"HSE06": 2.78, "DD-PBE0": 2.76, "r²SCAN": 2.72, "PBEsol": 2.56, "PBEsol on the mesh": 2.48}, "η_in_HSE06": 0.94}], "agreement_between_methods": {"about": "Each is against HSE06. The overlap is 1 − Σ|s − s′|/Σ(|s| + |s′|) over all atoms, and is 1 where their spins are the same. The counts and the mean are over the shells above that have a principal value of 5 MHz or more in HSE06, and the mean is of the changes' sizes, in the principal value whose axis lies nearest to that of HSE06's largest. DD-PBE0 has nearly HSE06's share of exact exchange in this host, so their agreement is little test.", "DD-PBE0": {"overlap_of_the_atoms'_spins": 1.0, "shells_with_the_same_sign_of_a": "8 of 8", "same_strongest_shell": true, "mean_change_in_the_largest_principal_value_percent": 2}, "r²SCAN": {"overlap_of_the_atoms'_spins": 0.98, "shells_with_the_same_sign_of_a": "7 of 8", "same_strongest_shell": false, "mean_change_in_the_largest_principal_value_percent": 30}, "PBEsol": {"overlap_of_the_atoms'_spins": 0.85, "shells_with_the_same_sign_of_a": "7 of 8", "same_strongest_shell": false, "mean_change_in_the_largest_principal_value_percent": 93}}, "host_crystal": {"space_group": "Ia-3", "primitive_cell_Å": ["5.0785 5.0785 5.0785", "5.0785 -5.0785 -5.0785", "-5.0785 5.0785 -5.0785"], "supercell_matrix": [[-1, 1, 0], [-1, -1, -2], [-1, -2, -1]], "nearest_image_Å": 14.4}, "run_times": ["a rough start in PBEsol or PBEsol+U, an HSE06 relaxation, and the couplings in HSE06 and then in the three other methods, and in PBEsol on a mesh, in VASP (160 atoms): 38,922 s on 32 vCPUs (AMD EPYC)."]}